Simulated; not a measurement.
{"formula": "Y4Ge3", "space_group": "I-43d", "property": "electron–phonon coupling and superconductivity", "method": {"name": "An attempt at harmonic phonons and their coupling to the electrons by linear response in r²SCAN, without spin–orbit coupling, and then at the isotropic Eliashberg equations, with an assumed μ* of 0.13, the conventional value (arXiv:cond-mat/9604124), which we take at the phonons' root mean square energy", "program": "dft"}, "notes": ["The DFT code relaxed the crystal again in r²SCAN, where its volume is the same. Linear response gave its harmonic phonons and their coupling to the electrons, on a mesh that stands for a supercell 15 Å wide. The electrons' smearing of 0.4 eV, with which the phonons were calculated, can hide a weak charge-density wave. For the sums over the Fermi surface, the phonons and their coupling were interpolated onto a much denser mesh."], "caution": "Some of these results are doubtful; see the notes after them.", "structure": {"cell": {"a": 8.847}, "sites": [["Y", "16c", 0.0648, 0.0648, 0.0648], ["Ge", "12a", 0.375, 0, 0.25]], "relaxed_in": "r²SCAN", "starting_structure": "a calculated one from the Alexandria database"}, "values": {"electron_phonon_coupling_lambda": null, "superconducting_temperature_K": null}, "ground_state": {"method": "r²SCAN", "program": "dft", "energy_above_hull_meV_per_atom": 0, "magnetic_order": "none"}, "notes_on_the_results": {"notes": ["No value is given. It is a semimetal or a poor metal, with a plasma energy of 0.6 eV in r²SCAN, whose few carriers depend too much on the functional and the mesh.", "The run's numbers follow all the same. They may be far off.", "Coupling: λ = 0.02, with 0.04 states per eV per atom at r²SCAN's Fermi level. The density of states is averaged over much less than 0.1 eV, and a mean over that range differs from it. The phonons that couple have a logarithmic mean of 15.4 meV and a root mean square of 17.7 meV, so λ⟨ω²⟩ = 5 meV². That product goes inversely as the mass of the atoms that move, so it weighs light atoms most, and compares the strength of scattering only between crystals of like masses. The highest phonon is 26.3 meV.", "Phonons under 16.8 meV give half of λ. By wavevector, the 9% of the zone that couples most strongly gives half. The three lowest of the 42 branches give 8%. By the atoms that move, Y gives 0.01 and Ge gives 0.01.", "Transition: the isotropic Eliashberg equations give none down to 0.1 K with an assumed repulsion of μ* = 0.13, or even 0.10.", "The coupling makes the electrons 1 + λ = 1.02 times as heavy, and with that their heat capacity over the temperature is γ = 0.64 mJ/(mol K²) per formula unit. The bands alone give a plasma energy of E = 0.6 eV and a Fermi speed of v = 0.28 × 10⁶ m/s, in the mean over directions. With no isotropic transition, no gap, penetration depth or coherence length is given.", "With an eighth of the points on the mesh for the Fermi surface, λ comes out 89% higher. The density of states on the mesh for the Fermi surface is 16% below the converged one, so λ is probably about as much too low. The figure that is given for the states at the Fermi level is the converged one, and not the mesh's. The phonons' own mesh wasn't refined."], "on_the_method": {"known_error": "In our tests on 39 superconductors it gave 0.3 to 5.5 times the measured transition temperature, and typically 1.3 times, on 20 its λ was typically 1.5 times the value inferred from experiment, and a few metals that hardly superconduct, or don't, got transitions of up to 12 K. Those runs had passed the checks that this one failed."}}, "run_times": {"this_property": ["r²SCAN single point, 2 runs (14 atoms): 8 s (3×3×3 k-mesh) and 27 s (7×7×7 k-mesh) on 4 vCPUs (Intel Xeon).", "r²SCAN relaxation (14 atoms, 5×5×5 k-mesh, 2 steps): 8 s on 16 vCPUs (Intel Xeon).", "r²SCAN DFPT electron–phonon coupling with its ground state, Boltzmann resistivity and Eliashberg equations (14 atoms, 4×4×4 k-mesh, 2×2×2 q-mesh, 12×12×12 fine k- and q-mesh): 57 min on 60 vCPUs (Intel Xeon).", "Together these used 57 vCPU-hours."]}}